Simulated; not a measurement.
{"formula": "ZrPt6Ga", "space_group": "P4/mmm", "property": "optical response and colour of a metal", "method": {"name": "r²SCAN", "program": "dft", "known_error": "In our tests on 21 metals, its reflectance near 633 nm missed the measured one by 4 percentage points in the median, but by 19 to 28 in copper, TiN and AuAl₂, and in an earlier test by 38 in VN."}, "notes": ["The spectrum is that of independent particles, without local fields or spin–orbit coupling. The free electrons' damping isn't calculated, but taken as 0.1 eV. The transitions between bands are smeared by 0.1 eV, and their lifetimes, which would smooth peaks and dips, are left out.", "A reflectance is a flat surface's at normal incidence, and the colour is that of its mirror reflection in daylight. They and ε are means over polarisations. The film is free-standing and has that mean ε, and the sunlight is AM1.5G. The sphere is far smaller than the wavelength, and a value for a range is a mean over photon energy. The dip is the lowest clear local minimum from 390 to 750 nm, and its place is only rough.", "The lowest plasmon is taken as the first energy at which ε₁ rises through zero with an ε₂ under 2, or under 5 if that zero is sharp. The strongest peak of energy loss can lie far higher. Over 8 eV ε₁ often grazes zero, so the plasmon can be many eV wide, and another zero could have counted. Its energy hasn't been tested against measurement."], "structure": {"cell": {"a": 3.982, "c": 7.879}, "sites": [["Zr", "1a", 0, 0, 0], ["Pt", "1c", 0.5, 0.5, 0], ["Pt", "1d", 0.5, 0.5, 0.5], ["Pt", "4i", 0, 0.5, 0.2541], ["Ga", "1b", 0, 0, 0.5]], "relaxed_in": "r²SCAN", "starting_structure": "a calculated one from the Alexandria database"}, "values": {"unscreened_plasma_energy_of_free_electrons_eV": 3.66, "least_unscreened_plasma_energy_over_polarisations_eV": 3.6, "polarisation_of_plasmon_and_onset": "none, as they are those of the mean ε", "lowest_plasmon_eV": 23.85, "interband_onset_eV": null, "reflectance_percent": {"450 nm": 59, "550 nm": 56, "633 nm": 58, "650 nm": 59}, "permittivity_at_633_nm": {"ε1": 4.4, "ε2": 30}, "dip_in_reflectance": {"wavelength_nm": 490, "reflectance_percent": 55}, "interband_ε2": {"0.5 eV": 16, "0.75 eV": 24, "1 eV": 23, "1.25 eV": 25, "1.5 eV": 36, "2 eV": 28, "3 eV": 24, "5 eV": 9.9}, "colour_CIELAB": {"L*": 80, "a*": 2, "b*": -3, "C*": 3}, "sunlight_absorbed_by_an_opaque_piece_percent": 43, "daylight_through_a_10_nm_film_percent": 15, "width_of_hyperbolic_range_eV": 0.0, "absorption_of_a_small_sphere_in_water_um2_per_um3": {"400 to 700 nm": 8.7, "700 to 1350 nm": 2.6}, "mean_interband_ε2_from_800_to_2500_nm": 25}, "ground_state": {"method": "r²SCAN", "program": "dft", "energy_above_hull_meV_per_atom": 0, "magnetic_order": "none"}, "notes_on_the_results": {"notes": ["The free electrons' plasma energy is 3.66 eV (3.6 across c and 3.8 along c). The mean ε₁ first rises through zero at 0.56 eV, but with an ε₂ of 25 that is too damped to count as a plasmon. The lowest zero that is sharp, or has little loss, is the plasmon at 23.85 eV.", "Up to 8 eV, the mean ε₂ of the transitions between bands has a local peak of 44 at 1.7 eV. It is already over 1 at 0.3 eV, the lowest energy that is looked at, so no onset is given. A clear window, in which it stays under 1 just above the plasmon, is looked for only where the plasmon lies under 5 eV.", "At 633 nm, by axis, ε is 7.7 + 31i across c and −2.1 + 27i along c. Depending on the polarisation, it reflects 57% across c and 60% along c, a contrast of 3 points.", "The absorption of a small sphere of it in water has no strong, clear peak between 0.5 and 5 eV, but rises to 54 μm² per μm³ by 5 eV. The sphere's plasmon needs ε₁ near −3.5 and a small ε₂.", "From 3.75 eV to 4.34 eV, ε₁ is negative for one polarisation and positive for another, and that is the widest of several such stretches. But to count as hyperbolic it has to be larger in size than ε₂ in both, and no such range is 0.05 eV wide. Within that stretch it comes nearest at 3.92 eV, where ε is −1.8 + 16i across c and 0.90 + 14i along c."]}, "run_times": {"this_property": ["r²SCAN single point with independent-particle optics (8 atoms, 486 k-points, 141 bands, k·p interpolation between the k-points): 93 s on 4 vCPUs (AMD EPYC)."]}}